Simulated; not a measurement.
{"formula": "Li", "space_group": "Im-3m", "property": "the elastic constants, and the bulk, shear and Young's moduli", "method": {"name": "small strains, starting from the crystal as relaxed in AM05", "program": "VASP 6.6.1", "run_in": "AM05", "as_run": ["VASP strained the relaxed crystal, in AM05."], "in_general": "The cell is strained slightly along each independent direction, its atoms are relaxed, and the elastic constants are read from the stresses, in the ground state's own method and magnetic order. The moduli are Hill's means for a dense polycrystal at 0 K. They say how a perfect crystal gives at first, and nothing of when it yields or breaks. Our DFT code, VASP or ABINIT gives the forces and stresses, and our own scripts fit the constants to them. Outside our DFT code they also relax the atoms, and they correct VASP's stress for its cutoff."}, "notes": ["VASP strained the relaxed crystal, in AM05."], "caution": "Some of these results are doubtful; see the notes after them.", "values": {"bulk_modulus_in_GPa": 13, "shear_modulus_in_GPa": 4.3, "Young's_modulus_in_GPa": 12}, "structure": {"cell": {"a": 3.453}, "sites": [["Li", "2a", 0, 0, 0]], "relaxed_in": "AM05", "starting_structure": "a measured one from the Crystallography Open Database"}, "notes_on_the_results": {"notes": ["Elastic constants in GPa (atoms relaxed under strains of about 2%): C₁₁ = 14.4, C₁₂ = 12.8, C₄₄ = 11.0.", "A polycrystal, by Hill's mean: bulk modulus 13.3 GPa, shear modulus 4.3 GPa, Young's modulus 11.8 GPa, Poisson's ratio 0.35. The crystal is so anisotropic that the mean is only a rough guide, since Reuss's and Voigt's bounds put the shear modulus between 1.8 and 6.9 GPa."]}, "run_times": {"this_calculation": ["The learned potential PET-OMat, finite-difference Hessian to precondition DFT's relaxation, 2 runs (1 atom): 1 s each on 4 vCPUs (AMD EPYC).", "VASP, AM05 relaxation in a fixed cell for the elastic constants, 2 runs (1 atom, 27×27×27 k-mesh, 1 step): 46 to 49 s each on 4 vCPUs (Intel Xeon).", "Together these used 6.5 vCPU-minutes."]}}